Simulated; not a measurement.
{"formula": "BiRhO3", "space_group": "Pnma", "property": "vacancy", "of": {"defect": "Rh vacancy", "charge": 0}, "method": {"name": "r²SCAN supercell, relaxed in a fixed cell", "program": "dft", "known_error": "In 25 pure metals the vacancy's energy was 0.3 eV from the measured one on average and up to 1.1 eV off, and five vacancies other than O's in compounds with a gap were 0.2 to 1.1 eV too low; no alloy or metallic compound was checked, and of magnetic compounds only two oxides, whose O vacancies were 0.3 and 0.9 eV too high."}, "notes": ["It is in a supercell of 80 atoms that repeats every 10.7 Å.", "Only the neutral defect was calculated, though in a crystal with a gap a charged one may cost less.", "The values leave out spin–orbit coupling.", "The remaining notes are on the crystal's structure and ground state.", "A real form can lie above another if it is made at high pressure or temperature. DFT can also misrank two forms, as r²SCAN puts rutile above anatase, and hcp Co above bcc."], "caution": "Some of these results are doubtful; see the notes after them.", "structure": {"cell": {"a": 5.853, "b": 7.756, "c": 5.361}, "sites": [["Bi", "4c", 0.0632, 0.25, 0.4846], ["Rh", "4a", 0, 0, 0], ["O", "4c", 0.4589, 0.25, 0.618], ["O", "8d", 0.1865, 0.5428, 0.6723]], "relaxed_in": "r²SCAN", "starting_structure": "a calculated one from the Materials Project"}, "values": {"formation_energy_with_its_atom_put_in_its_element_eV": 0.58, "the_same_with_no_atom_moved_eV": 3.42, "element_as": "fcc Rh (space group Fm-3m)", "change_of_net_moment_muB": null}, "ground_state": {"method": "r²SCAN", "program": "dft", "energy_above_hull_meV_per_atom": 26, "magnetic_order": "none"}, "notes_on_the_results": {"notes": ["Relaxing moves the nearest atoms: 6 O by 0.03 to 0.15 Å outwards.", "It has no moment in this cell, where both spins share an odd number of electrons equally, though a lone vacancy would have at least one unpaired. The crystal's gap in r²SCAN is 0.64 eV, and the vacancy leaves 3.0 holes in the valence band or near it. Electrons or holes crowd the band of so small a cell, and an estimate of that, 0.04 eV, has been taken off the energy.", "Many real oxides, nitrides and halides trap a hole on one or two anions beside a cation's vacancy, and a functional without exact exchange tends to spread it. So such a vacancy's empty levels may lie much deeper in the gap, and nothing here shows that it is a shallow acceptor.", "A learned potential (PET-OMat) gave DFT its first guess, and found no other low minimum by pushing the atoms around this vacancy. From the undistorted crystal, DFT reached the same energy. Seven further starting structures for DFT had a new bond between two of the vacancy's anions, or one anion moved into the empty site. Those gave no clearly lower form. Also relaxed: the same site from a starting structure with bonded anions, 3.24 eV higher (its largest move is O's 1.06 Å and its shortest new contact is O–O at 1.48 Å); the same site from a starting structure with bonded anions, 3.34 eV higher (its largest move is O's 1.19 Å and its shortest new contact is O–O at 1.47 Å); the same site from a starting structure with bonded anions, 3.74 eV higher (its largest move is O's 1.35 Å and its shortest new contact is O–O at 1.49 Å).", "The crystal lies above a mixture that has elemental Rh, so Rh's chemical potential in it may be above the element's, which would raise the energy by as much.", "The remaining notes are on the crystal's structure and ground state.", "Another structure of this formula, one built by analogy with a form of CaRhO₃, in space group Cmcm, lies 25 meV per atom below the crystal.", "In our tests on compounds of Rh, Ir, Pd, Pt or Au with oxygen or a halogen, so narrow a gap in r²SCAN was typically 45 to 65% narrower than HSE06's, which may itself be too wide."]}, "run_times": {"this_property": ["The learned potential PET-OMat, relaxations of a supercell with a vacancy (79 atoms, 1 defect position): 83 s on 16 vCPUs (AMD EPYC).", "r²SCAN relaxation in a fixed cell, 10 runs (16 k-points): from 56 s (80 atoms, 6 steps) to 3.0 min (79 atoms, 17 steps) on 16 vCPUs, summing to 21 min.", "r²SCAN single point, 20 runs (79 atoms): from 43 s (16 k-points) to 3.3 min (16 k-points, spin-polarised) on 16 vCPUs, summing to 34 min.", "r²SCAN single point (20 atoms, 64 k-points): 14 s on 4 vCPUs (AMD EPYC).", "Together these used 15 vCPU-hours.", "Its runs, timed or not, include those on the perfect crystal, but not any shared ones behind its element's energy."]}}